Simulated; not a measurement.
{"formula": "SrGa2O4", "space_group": "P2_1/c", "property": "Bader charges", "method": {"name": "r²SCAN, with Bader's analysis of the density", "program": "our DFT code", "known_error": "In our tests on over 100 crystals, our DFT code's and VASP's mean charges of an element differed by 0.01 e in the median, and by about 0.3 e at most, in perchlorates, where our DFT code's match a calculation with all the electrons."}, "notes": ["A Bader charge is not an oxidation state: in a salt it's usually smaller, and in an alloy it also counts how the atoms share the space.", "Our own script averages the atoms' charges, and gives any maximum of the density on a bond between two like atoms of a non-metal or metalloid to those atoms.", "The remaining notes are on the crystal's structure and ground state.", "The gap in r²SCAN is typically 20 to 30% too narrow, by our tests."], "structure": {"cell": {"a": 8.121, "b": 10.751, "c": 12.003, "beta": 131.07}, "sites": [["Sr", "4e", 0.2033, 0.1532, 0.1992], ["Sr", "4e", 0.2208, 0.6089, 0.2254], ["Ga", "4e", 0.1684, 0.1145, 0.905], ["Ga", "4e", 0.2587, 0.6142, 0.9295], ["Ga", "4e", 0.3486, 0.137, 0.5677], ["Ga", "4e", 0.4028, 0.6347, 0.593], ["O", "4e", 0.0833, 0.5356, 0.7496], ["O", "4e", 0.1056, 0.2413, 0.4544], ["O", "4e", 0.1854, 0.7163, 0.4162], ["O", "4e", 0.2447, 0.5198, 0.0521], ["O", "4e", 0.3169, 0.0266, 0.0795], ["O", "4e", 0.3141, 0.1164, 0.8353], ["O", "4e", 0.4522, 0.1351, 0.4719], ["O", "4e", 0.4637, 0.7175, 0.7515]], "relaxed_in": "r²SCAN", "starting_structure": "a calculated one from the Materials Project"}, "values": {"mean_charges_e": {"Sr": 1.66, "Ga": 1.9, "O": -1.37}, "mean_basin_volumes_Å3": {"Sr": 17.6, "Ga": 8.9, "O": 15.9}}, "ground_state": {"method": "r²SCAN", "program": "our DFT code", "energy_above_hull_meV_per_atom": 0, "magnetic_order": "none"}, "run_times": {"this_property": ["Our DFT code, r²SCAN single point with Bader charges (56 atoms, 54 k-points): 34 s on 16 vCPUs (AMD EPYC)."]}}